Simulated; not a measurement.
{"material": "amorphous SiO₂/largely crystalline HfO₂ with an oxide layer of Ba, at 3.6×10¹⁴ cations/cm²", "family": "thinner and thicker dipole layers between amorphous silica and largely crystalline hafnia", "design": {"dopant": "Ba", "codopant": null, "share": 50, "cations": 4}, "added_cations_1e14_per_cm2": {"Ba": 3.63}, "method": "Learned potentials made this structure. NEP89 quenched the two films, and PET-MAD relaxed them, and then, with every mass set to 25 u, melted the middle of the stack at 5000 K, held it at 3200 K for 4.5 ps, cooled it to 1400 K in 9 ps and then to 100 K, and relaxed it. r²SCAN at 500 eV (PAW, Γ point, dipole correction) then relaxed it for up to 12 steps, towards 0.12 eV/Å. Atoms tagged 0 stayed where the potentials put them, and those tagged 2 moved as one body. The undoped stacks' and crystalline oxides' values were calculated beforehand in the DFT code, with the same PAW files. A threshold shift is the vacuum step of a blank, which is the same stack with a layer of HfO₂, less this stack's. The blank's layer has as many cations as this one. What HSE06 adds to the blank is taken from a blank with eight. No cell was tested for whether bonds still join the silica to the hafnia.", "check_against_measurements": "At this dose the method failed its check. With La, Al and Y, mean shifts from the blank were 0.165 V off, where predicting no shift gives 0.166, though the three came out in the measured order. From the stack with no layer, which wasn't the check's zero, they were 0.05 V off. The measured values were interpolated or scaled from other doses, and the other elements and quantities are unchecked at this one. No measured shift was compared for Ba.", "limits": "There is no silicon channel, gate metal or fixed charge, and the layer was put at the interface by hand. The potentials have no explicit long-range electrostatics. PET-MAD's energies favour large dipoles more than r²SCAN's do, so it probably exaggerates differences between layers. The slab's free faces can set its gap. The melt's height is fixed by an assumed volume for each oxide, which the added thickness mostly repeats.", "note": "This is one small glass. Its step scatters from glass to glass by 0.6 to 1.2 V, depending on the layer, so only the mean of many is a prediction. A state's shares are as the DFT code divides it among the atoms, and another division would give other shares.", "zero_of_the_shifts": "The blank only adds HfO₂ to HfO₂, which should shift nothing, yet its vacuum step lies 0.21 ± 0.05 V from that of the stack with no layer, for an unknown cause. So the zero of these shifts is unsure by about that much, and those from the blank were mostly more negative than the measured ones.", "threshold_shift_of_all_cells_V": {"mean": -0.871, "standard_error": 0.087, "cells": 127, "mean_from_the_stack_with_no_layer": -0.658}, "r2SCAN": {"vacuum_step_hafnia_less_silica_eV": -1.274, "slab_gap_eV": 3.961, "highest_filled_state_shares": {"Si": 0.04, "O": 0.93, "Hf": 0.0, "Ba": 0.03}, "lowest_empty_state_shares": {"Si": 0.0, "O": 0.4, "Hf": 0.6, "Ba": 0.0}, "threshold_shift_V": -0.072, "largest_force_left_eV_per_angstrom": 0.112, "dopants": {"Ba": {"effective_coordination_number": 4.93, "oxygen_bond_angstrom": 2.693, "share_of_its_oxygens_on_Si": 0.53, "share_of_its_oxygens_on_Hf": 0.65}}, "Si_O_Si_bridges": 43, "oxygens_on_one_Si": 10, "O_O_bonds": 0}, "structure_from_the_learned_potentials": {"cell_angstrom": [10.5, 10.5, 28.0], "elements": "Si O Si O O Si Si O Si O O O O Si O Si O O O O Si O Si O O Si Si Si O O O O Si O O Si O O O Si O O O Si O Si O O O O O O O Si Si O O O O O O O Si Si Si O Si O O Si O O Hf Hf Hf Hf Hf O O O Hf Hf O Hf Hf O O O O O O Hf O O O O O O Hf Hf O Hf O O O O O O Hf O O O Hf O Hf O Hf Hf O O O O O Hf O Hf O O O O O Hf Hf O Hf Hf O O O O O O O O Ba Ba Ba O O Ba O O", "tags": "11110010100100000000010111100001010100101010001010110011000111111111001122212222211122112112121211111212111212122212112122121212122112212111212211111111", "positions_angstrom": [[7.149, 4.79, 8.998], [4.796, 2.626, 11.853], [0.734, 2.103, 10.965], [10.075, 1.297, 11.788], [0.617, 8.298, 5.678], [5.634, 7.336, 8.358], [5.504, 4.052, 11.433], [6.863, 6.361, 8.808], [9.162, 0.047, 11.257], [8.092, 10.269, 7.754], [0.619, 5.64, 5.814], [5.066, 7.967, 9.667], [3.835, 1.949, 5.188], [0.667, 4.243, 6.644], [4.625, 6.351, 7.532], [8.202, 0.136, 6.16], [4.425, 3.103, 7.429], [7.179, 9.641, 5.348], [0.771, 4.534, 8.242], [8.822, 2.155, 8.388], [4.677, 1.736, 8.268], [5.967, 4.059, 9.872], [8.435, 2.931, 7.022], [2.066, 9.484, 10.132], [6.806, 4.14, 12.406], [3.163, 6.239, 11.441], [3.681, 1.6, 11.236], [1.352, 7.004, 6.274], [7.817, 1.752, 6.037], [5.42, 7.312, 5.186], [9.778, 3.491, 6.322], [10.015, 9.671, 10.177], [3.579, 0.453, 5.831], [3.676, 1.283, 15.677], [2.006, 3.444, 6.211], [2.685, 9.294, 11.632], [9.753, 10.49, 5.679], [1.272, 7.04, 7.907], [3.474, 7.845, 11.67], [5.799, 8.831, 5.752], [3.87, 0.025, 11.726], [2.869, 7.014, 5.725], [2.192, 2.072, 11.68], [7.788, 0.97, 8.803], [6.238, 1.427, 8.592], [0.658, 9.84, 6.176], [8.466, 4.577, 9.903], [2.009, 0.063, 5.621], [0.023, 6.146, 10.166], [0.725, 9.852, 7.785], [7.882, 0.591, 10.368], [1.74, 9.332, 12.909], [3.978, 0.544, 7.409], [3.627, 3.347, 6.033], [9.742, 4.879, 10.817], [0.898, 1.304, 9.551], [5.976, 8.555, 7.346], [4.214, 4.76, 5.435], [7.401, 4.099, 7.544], [2.231, 5.803, 12.683], [9.257, 5.217, 12.326], [3.853, 1.752, 9.651], [7.876, 5.088, 13.197], [1.205, 5.906, 9.065], [4.408, 2.739, 15.931], [4.544, 5.35, 11.656], [0.831, 10.18, 9.351], [4.531, 3.733, 14.699], [4.566, 9.791, 5.27], [4.319, 6.324, 5.93], [0.257, 3.625, 10.847], [2.56, 5.886, 9.964], [6.789, 4.393, 21.282], [9.376, 2.64, 22.38], [4.126, 9.642, 22.373], [1.617, 4.459, 16.854], [9.379, 9.639, 22.378], [8.23, 0.893, 22.806], [5.38, 6.141, 20.797], [2.658, 6.142, 20.993], [1.542, 4.393, 21.284], [6.11, 6.342, 18.527], [6.41, 5.804, 16.628], [10.059, 2.194, 18.648], [9.376, 6.138, 22.38], [5.42, 4.395, 22.757], [8.171, 4.528, 14.675], [8.342, 5.947, 18.444], [0.17, 7.895, 22.746], [6.442, 9.834, 16.975], [3.55, 3.252, 17.308], [1.543, 7.893, 21.277], [5.882, 2.46, 16.601], [8.228, 4.393, 22.808], [1.83, 9.905, 17.067], [0.169, 4.388, 22.754], [8.666, 3.19, 17.674], [1.382, 0.936, 19.198], [3.145, 5.198, 14.39], [2.525, 1.231, 17.411], [9.018, 10.227, 15.452], [6.792, 7.888, 21.278], [4.687, 7.765, 18.055], [2.656, 2.645, 20.997], [6.683, 0.936, 19.191], [1.813, 3.823, 15.039], [9.82, 8.2, 17.9], [0.131, 2.635, 20.798], [5.575, 2.434, 18.626], [7.91, 6.139, 20.986], [6.908, 8.101, 19.184], [5.377, 2.651, 20.797], [6.793, 0.893, 21.279], [2.655, 9.643, 20.985], [0.625, 9.529, 18.646], [5.419, 0.894, 22.745], [8.368, 9.312, 16.978], [5.42, 9.528, 18.623], [8.23, 7.885, 22.806], [5.926, 9.042, 14.312], [7.905, 2.644, 20.992], [2.979, 7.896, 22.804], [1.357, 7.741, 19.216], [4.126, 2.644, 22.383], [10.296, 5.46, 16.793], [1.54, 0.892, 21.279], [8.178, 7.637, 15.86], [2.979, 0.891, 22.804], [1.02, 4.595, 18.972], [0.128, 9.644, 20.793], [5.42, 7.893, 22.749], [6.376, 7.251, 14.952], [8.329, 4.879, 16.695], [2.979, 4.396, 22.814], [4.128, 6.143, 22.382], [10.317, 6.331, 18.71], [5.378, 9.638, 20.79], [4.184, 0.798, 18.506], [8.527, 9.736, 12.454], [6.216, 4.329, 19.1], [0.135, 6.138, 20.8], [0.875, 2.437, 17.2], [0.17, 0.888, 22.752], [7.902, 9.64, 20.996], [9.972, 8.265, 13.922], [7.072, 0.927, 14.534], [3.357, 8.941, 15.082], [7.312, 6.621, 13.275], [2.52, 6.057, 16.105], [6.188, 8.635, 11.619], [4.537, 6.675, 14.469], [9.481, 0.314, 18.283]]}, "structure_after_r2SCAN": {"cell_angstrom": [10.5, 10.5, 28.0], "elements": "Si O Si O O Si Si O Si O O O O Si O Si O O O O Si O Si O O Si Si Si O O O O Si O O Si O O O Si O O O Si O Si O O O O O O O Si Si O O O O O O O Si Si Si O Si O O Si O O Hf Hf Hf Hf Hf O O O Hf Hf O Hf Hf O O O O O O Hf O O O O O O Hf Hf O Hf O O O O O O Hf O O O Hf O Hf O Hf Hf O O O O O Hf O Hf O O O O O Hf Hf O Hf Hf O O O O O O O O Ba Ba Ba O O Ba O O", "tags": "11110010100100000000010111100001010100101010001010110011000111111111001122212222211122112112121211111212111212122212112122121212122112212111212211111111", "positions_angstrom": [[7.139, 4.792, 8.998], [4.797, 2.643, 11.852], [0.721, 2.126, 10.954], [10.08, 1.3, 11.779], [0.617, 8.298, 5.678], [5.634, 7.336, 8.358], [5.478, 4.083, 11.433], [6.863, 6.361, 8.808], [9.159, 0.057, 11.25], [8.092, 10.269, 7.754], [0.619, 5.64, 5.814], [5.053, 7.968, 9.659], [3.835, 1.949, 5.188], [0.667, 4.243, 6.644], [4.625, 6.351, 7.532], [8.202, 0.136, 6.16], [4.425, 3.103, 7.429], [7.179, 9.641, 5.348], [0.771, 4.534, 8.242], [8.822, 2.155, 8.388], [4.677, 1.736, 8.268], [5.947, 4.079, 9.873], [8.435, 2.931, 7.022], [2.053, 9.528, 10.144], [6.778, 4.216, 12.402], [3.144, 6.284, 11.392], [3.669, 1.627, 11.235], [1.352, 7.004, 6.274], [7.817, 1.752, 6.037], [5.42, 7.312, 5.186], [9.778, 3.491, 6.322], [10.0, 9.696, 10.15], [3.579, 0.453, 5.831], [3.65, 1.488, 15.669], [2.006, 3.444, 6.211], [2.669, 9.322, 11.642], [9.753, 10.49, 5.679], [1.272, 7.04, 7.907], [3.461, 7.88, 11.631], [5.799, 8.831, 5.752], [3.853, 0.058, 11.738], [2.869, 7.014, 5.725], [2.183, 2.108, 11.666], [7.788, 0.97, 8.803], [6.238, 1.427, 8.592], [0.658, 9.84, 6.176], [8.458, 4.582, 9.898], [2.009, 0.063, 5.621], [0.019, 6.161, 10.151], [0.725, 9.852, 7.785], [7.873, 0.61, 10.371], [1.733, 9.346, 12.922], [3.978, 0.544, 7.409], [3.627, 3.347, 6.033], [9.73, 4.904, 10.81], [0.888, 1.337, 9.534], [5.976, 8.555, 7.346], [4.214, 4.76, 5.435], [7.401, 4.099, 7.544], [2.153, 5.872, 12.596], [9.229, 5.284, 12.304], [3.854, 1.757, 9.65], [7.83, 5.218, 13.143], [1.197, 5.907, 9.054], [4.375, 2.946, 15.895], [4.488, 5.355, 11.665], [0.824, 10.21, 9.345], [4.486, 3.886, 14.62], [4.566, 9.791, 5.27], [4.319, 6.324, 5.93], [0.234, 3.646, 10.859], [2.568, 5.892, 9.922], [6.7, 4.673, 21.246], [9.287, 2.92, 22.345], [4.037, 9.922, 22.338], [1.557, 4.713, 16.812], [9.289, 9.919, 22.342], [8.14, 1.173, 22.77], [5.291, 6.42, 20.762], [2.569, 6.422, 20.957], [1.453, 4.673, 21.249], [6.06, 6.616, 18.483], [6.308, 5.994, 16.607], [9.99, 2.428, 18.606], [9.286, 6.418, 22.344], [5.331, 4.675, 22.721], [8.095, 4.768, 14.663], [8.265, 6.225, 18.408], [0.08, 8.175, 22.711], [6.449, 10.168, 16.934], [3.512, 3.503, 17.256], [1.453, 8.173, 21.241], [5.847, 2.695, 16.572], [8.139, 4.673, 22.773], [1.777, 10.152, 17.049], [0.08, 4.668, 22.719], [8.608, 3.46, 17.663], [1.304, 1.197, 19.159], [3.081, 5.319, 14.299], [2.463, 1.476, 17.364], [8.976, 10.32, 15.361], [6.702, 8.168, 21.243], [4.671, 8.078, 17.929], [2.566, 2.925, 20.961], [6.608, 1.221, 19.159], [1.761, 3.993, 15.031], [9.793, 8.43, 17.834], [0.042, 2.915, 20.763], [5.502, 2.717, 18.588], [7.821, 6.418, 20.951], [6.846, 8.39, 19.143], [5.288, 2.931, 20.761], [6.704, 1.172, 21.243], [2.566, 9.923, 20.949], [0.553, 9.791, 18.612], [5.329, 1.174, 22.71], [8.326, 9.48, 16.907], [5.402, 9.833, 18.566], [8.14, 8.165, 22.77], [5.856, 9.128, 14.331], [7.816, 2.924, 20.956], [2.89, 8.176, 22.768], [1.283, 8.007, 19.187], [4.037, 2.924, 22.347], [10.237, 5.703, 16.766], [1.451, 1.172, 21.243], [8.096, 7.74, 15.855], [2.89, 1.171, 22.768], [0.992, 4.879, 18.94], [0.039, 9.924, 20.757], [5.331, 8.173, 22.714], [6.328, 7.325, 14.87], [8.264, 5.14, 16.675], [2.889, 4.676, 22.778], [4.038, 6.423, 22.347], [10.257, 6.586, 18.682], [5.289, 9.918, 20.754], [4.117, 1.064, 18.478], [8.522, 9.727, 12.429], [6.145, 4.609, 19.069], [0.046, 6.418, 20.764], [0.818, 2.704, 17.184], [0.08, 1.168, 22.717], [7.813, 9.92, 20.961], [9.961, 8.311, 13.92], [6.923, 1.022, 14.552], [3.288, 8.959, 15.197], [7.263, 6.75, 13.162], [2.421, 6.298, 15.968], [6.154, 8.77, 11.587], [4.497, 6.761, 14.393], [9.416, 0.55, 18.193]]}, "run_times": ["melt and quench of 2 cells with the learned potential PET-MAD, 64 runs (152 atoms): 2,449 to 5,325 s each on 4 vCPUs (AMD EPYC, Intel Xeon).", "r²SCAN relaxation, 127 runs (152 atoms): 85 to 1,193 s each on 16 vCPUs (AMD EPYC, Intel Xeon).", "HSE06 single point, 4 runs (152 atoms): 328 to 542 s each on 16 vCPUs (AMD EPYC)."]}